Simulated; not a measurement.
{"material": "amorphous SiO₂/largely crystalline HfO₂ with an oxide layer of 50% Lu and 50% Pa", "family": "dipole layers between amorphous silica and largely crystalline hafnia", "design": {"dopant": "Lu", "codopant": "Pa", "share": 50}, "added_cations_1e14_per_cm2": {"Lu": 3.63, "Pa": 3.63}, "method": "Learned potentials made this structure. NEP89 quenched the two films, and PET-MAD relaxed them, and then, with every mass set to 25 u, melted the middle of the stack at 5000 K, held it at 3200 K for 4.5 ps, cooled it to 1400 K in 9 ps and then to 100 K, and relaxed it. r²SCAN at 500 eV (PAW, Γ point, dipole correction) then relaxed it for up to 12 steps, towards 0.12 eV/Å. Atoms tagged 0 stayed where the potentials put them, and those tagged 2 moved as one body. The undoped stacks' and crystalline oxides' values were calculated beforehand in the DFT code, with the same PAW files. A threshold shift is the vacuum step of a blank, which is the same stack with a layer of HfO₂, less this stack's.", "check_against_measurements": "This method missed its check: for six elements, differences between mean shifts were 0.32 V off, where 0.25 was allowed and predicting no change gives 0.44. That supports a large change's direction, and not its size. The other quantities are unchecked. No measured shift was compared for Lu. No measured shift was compared for Pa.", "limits": "There is no silicon channel, gate metal or fixed charge, and the layer was put at the interface by hand. The potentials have no explicit long-range electrostatics. PET-MAD's energies favour large dipoles more than r²SCAN's do, so it probably exaggerates differences between layers. The slab's free faces can set its gap. The melt's height is fixed by an assumed volume for each oxide, which the added thickness mostly repeats.", "note": "This is one small glass. Its step scatters from glass to glass by 0.6 to 1.2 V, depending on the layer, so only the mean of many is a prediction. A state's shares are as the DFT code divides it among the atoms, and another division would give other shares.", "zero_of_the_shifts": "The blank only adds HfO₂ to HfO₂, which should shift nothing, yet its vacuum step lies 0.26 ± 0.05 V from that of the stack with no layer, for an unknown cause. So the zero of these shifts is unsure by about that much, and those from the blank were mostly more negative than the measured ones.", "threshold_shift_of_all_cells_V": {"mean": 0.011, "standard_error": 0.061, "cells": 128, "mean_from_the_stack_with_no_layer": 0.276}, "r2SCAN": {"vacuum_step_hafnia_less_silica_eV": -1.972, "slab_gap_eV": 2.848, "highest_filled_state_shares": {"Si": 0.04, "O": 0.9, "Hf": 0.0, "Lu": 0.06, "Pa": 0.0}, "lowest_empty_state_shares": {"Si": 0.0, "O": 0.11, "Hf": 0.01, "Lu": 0.0, "Pa": 0.88}, "threshold_shift_V": 0.432, "largest_force_left_eV_per_angstrom": 0.186, "dopants": {"Lu": {"effective_coordination_number": 4.85, "oxygen_bond_angstrom": 2.185, "share_of_its_oxygens_on_Si": 0.5, "share_of_its_oxygens_on_Hf": 0.5}, "Pa": {"effective_coordination_number": 5.0, "oxygen_bond_angstrom": 2.162, "share_of_its_oxygens_on_Si": 0.32, "share_of_its_oxygens_on_Hf": 0.53}}, "Si_O_Si_bridges": 40, "oxygens_on_one_Si": 16, "O_O_bonds": 0}, "structure_from_the_learned_potentials": {"cell_angstrom": [10.5, 10.5, 30.0], "elements": "Si O Si O O O O Si Si Si O Si Si O O O O O Si O O O Si Si O O Si O O Si Si O Si O O O O O Si O O Si O O O O O Si Si O O O O Si Si O O O O O O Si Si O O O O Si O Si O O O Hf Hf O Hf Hf O Hf Hf O O O O O O O O O Hf Hf Hf O O O O O O O Hf Hf Hf Hf O O O O Hf O O O Hf O O Hf O O O O O Hf O O O O O Hf O O O O Hf O Hf Hf Hf Hf O O O O O Hf Lu Pa O O Pa O O O O O O Lu O Pa O Lu Pa O O Lu O O O O", "tags": "111110010000110110011101010101100001001110000101001011000001110010111011222111211211211111222111121211121212111112122212112122121112111112111221111111111111111111111111", "positions_angstrom": [[7.356, 6.86, 10.046], [1.849, 8.281, 14.505], [1.395, 4.246, 10.718], [3.896, 1.286, 12.48], [7.173, 0.291, 10.025], [4.228, 0.771, 6.179], [3.615, 0.023, 8.534], [10.418, 6.693, 10.328], [8.544, 1.323, 6.295], [1.654, 8.799, 6.799], [7.317, 7.693, 6.276], [6.32, 3.353, 6.331], [6.422, 4.33, 11.665], [6.816, 3.227, 10.5], [10.498, 6.438, 8.72], [6.754, 5.808, 11.121], [8.87, 7.143, 10.524], [3.289, 8.769, 6.63], [4.272, 9.977, 7.149], [6.571, 8.258, 10.175], [1.939, 0.583, 15.89], [4.877, 4.151, 12.117], [1.027, 1.058, 6.011], [5.652, 3.07, 9.341], [3.034, 5.487, 8.196], [4.546, 2.072, 9.971], [7.544, 6.204, 6.919], [1.032, 7.643, 10.933], [8.376, 9.32, 8.159], [3.816, 0.926, 10.844], [7.618, 2.724, 13.904], [3.107, 3.1, 7.305], [0.102, 6.146, 7.141], [7.594, 2.522, 5.747], [7.888, 10.376, 5.879], [8.828, 1.875, 13.355], [9.104, 5.886, 6.612], [1.35, 9.315, 8.341], [4.773, 1.276, 13.904], [9.713, 0.249, 10.126], [0.102, 5.168, 10.959], [2.081, 4.222, 7.841], [1.308, 1.248, 7.616], [0.946, 4.78, 6.833], [2.177, 1.953, 5.232], [7.718, 3.261, 15.454], [8.712, 1.345, 7.94], [6.253, 9.668, 10.831], [7.343, 9.203, 6.879], [6.665, 4.953, 6.339], [6.233, 1.893, 13.625], [1.139, 9.95, 5.752], [4.689, 10.054, 10.793], [3.854, 5.637, 9.562], [8.544, 0.18, 9.064], [5.803, 9.532, 7.271], [6.145, 2.661, 7.81], [0.892, 7.412, 6.491], [7.179, 6.339, 8.498], [7.313, 4.146, 13.057], [1.417, 3.637, 9.214], [9.282, 8.034, 13.973], [2.012, 0.276, 8.728], [4.918, 3.121, 5.494], [1.663, 3.221, 11.926], [10.025, 1.533, 5.65], [2.252, 0.735, 10.315], [1.295, 6.726, 14.48], [5.032, 4.558, 9.321], [3.613, 2.255, 6.005], [4.183, 7.093, 10.032], [6.842, 9.802, 12.351], [2.012, 9.693, 22.919], [9.018, 8.021, 24.049], [0.278, 5.585, 22.441], [7.636, 3.718, 18.376], [9.035, 2.644, 21.813], [5.97, 8.644, 13.962], [9.027, 4.595, 22.946], [8.6, 8.281, 17.086], [5.492, 8.022, 20.372], [7.268, 6.776, 24.177], [5.555, 1.793, 19.941], [7.316, 1.091, 21.632], [5.516, 1.629, 23.623], [10.25, 6.72, 13.958], [3.719, 9.012, 20.631], [7.752, 6.369, 16.641], [7.714, 7.493, 13.953], [4.58, 4.78, 14.664], [3.759, 0.294, 23.456], [7.26, 0.293, 23.468], [5.515, 8.03, 24.042], [2.361, 6.924, 18.517], [3.728, 3.633, 21.475], [0.218, 9.074, 20.496], [2.001, 1.738, 19.805], [3.77, 9.216, 24.759], [9.557, 8.767, 15.434], [9.018, 1.625, 23.639], [0.336, 0.495, 19.567], [7.113, 5.62, 18.59], [3.685, 0.419, 19.673], [3.778, 5.588, 22.439], [3.764, 6.36, 20.518], [2.017, 1.629, 23.621], [7.265, 6.338, 20.528], [2.007, 7.122, 22.242], [5.684, 2.897, 18.215], [3.739, 1.095, 21.611], [8.997, 1.605, 19.749], [5.493, 9.842, 19.004], [1.984, 2.674, 21.819], [5.528, 4.602, 22.936], [5.381, 4.424, 19.55], [0.257, 0.291, 23.466], [5.509, 7.122, 22.237], [3.768, 6.774, 24.18], [4.165, 1.429, 17.746], [0.264, 9.211, 24.768], [1.38, 6.256, 16.019], [7.301, 0.34, 19.688], [7.258, 9.214, 24.768], [1.642, 3.484, 14.949], [2.027, 4.599, 22.938], [0.268, 6.77, 24.186], [7.309, 3.639, 21.449], [7.283, 5.586, 22.439], [0.256, 3.68, 21.359], [3.912, 2.229, 14.861], [0.347, 6.432, 20.433], [5.517, 9.694, 22.907], [4.008, 5.64, 18.583], [0.128, 3.757, 17.388], [5.369, 10.25, 16.918], [9.063, 7.886, 20.321], [5.52, 2.743, 21.84], [2.014, 8.025, 24.048], [0.172, 8.131, 17.631], [8.667, 9.516, 18.761], [0.253, 1.143, 21.63], [9.021, 7.118, 22.241], [9.012, 9.689, 22.922], [1.964, 7.908, 20.257], [0.539, 5.856, 17.913], [1.957, 2.496, 16.764], [9.606, 9.116, 12.873], [5.416, 7.207, 15.292], [6.422, 5.504, 15.167], [7.261, 8.974, 20.718], [3.807, 9.067, 16.887], [2.05, 9.829, 18.896], [2.877, 4.122, 17.902], [2.237, 5.964, 13.38], [2.761, 5.212, 10.778], [8.938, 2.43, 17.31], [5.051, 10.392, 14.739], [3.114, 3.865, 13.427], [6.938, 9.212, 16.387], [2.952, 7.37, 11.73], [1.739, 9.048, 16.52], [8.904, 6.735, 18.658], [0.116, 1.072, 17.655], [8.852, 0.262, 12.037], [4.633, 8.062, 12.81], [6.906, 1.246, 17.72], [5.538, 4.795, 17.166], [5.564, 7.052, 18.601]]}, "structure_after_r2SCAN": {"cell_angstrom": [10.5, 10.5, 30.0], "elements": "Si O Si O O O O Si Si Si O Si Si O O O O O Si O O O Si Si O O Si O O Si Si O Si O O O O O Si O O Si O O O O O Si Si O O O O Si Si O O O O O O Si Si O O O O Si O Si O O O Hf Hf O Hf Hf O Hf Hf O O O O O O O O O Hf Hf Hf O O O O O O O Hf Hf Hf Hf O O O O Hf O O O Hf O O Hf O O O O O Hf O O O O O Hf O O O O Hf O Hf Hf Hf Hf O O O O O Hf Lu Pa O O Pa O O O O O O Lu O Pa O Lu Pa O O Lu O O O O", "tags": "111110010000110110011101010101100001001110000101001011000001110010111011222111211211211111222111121211121212111112122212112122121112111112111221111111111111111111111111", "positions_angstrom": [[7.346, 6.864, 10.035], [1.771, 8.319, 14.301], [1.418, 4.243, 10.725], [3.952, 1.352, 12.421], [7.165, 0.316, 9.997], [4.228, 0.771, 6.179], [3.615, 0.023, 8.534], [10.402, 6.67, 10.32], [8.544, 1.323, 6.295], [1.654, 8.799, 6.799], [7.317, 7.693, 6.276], [6.32, 3.353, 6.331], [6.433, 4.331, 11.611], [6.837, 3.23, 10.458], [10.498, 6.438, 8.72], [6.697, 5.829, 11.101], [8.855, 7.1, 10.544], [3.289, 8.769, 6.63], [4.272, 9.977, 7.149], [6.573, 8.269, 10.162], [1.903, 0.565, 15.923], [4.919, 4.093, 12.119], [1.027, 1.058, 6.011], [5.65, 3.084, 9.316], [3.034, 5.487, 8.196], [4.534, 2.093, 9.922], [7.544, 6.204, 6.919], [0.996, 7.64, 10.927], [8.376, 9.32, 8.159], [3.823, 0.945, 10.796], [7.72, 2.79, 13.83], [3.107, 3.1, 7.305], [0.102, 6.146, 7.141], [7.594, 2.522, 5.747], [7.888, 10.376, 5.879], [8.994, 1.978, 13.376], [9.104, 5.886, 6.612], [1.35, 9.315, 8.341], [4.908, 1.37, 13.771], [9.717, 0.263, 10.12], [0.114, 5.152, 10.953], [2.081, 4.222, 7.841], [1.308, 1.248, 7.616], [0.946, 4.78, 6.833], [2.177, 1.953, 5.232], [7.706, 3.359, 15.365], [8.712, 1.345, 7.94], [6.254, 9.687, 10.791], [7.343, 9.203, 6.879], [6.665, 4.953, 6.339], [6.426, 1.838, 13.468], [1.139, 9.95, 5.752], [4.695, 10.074, 10.771], [3.858, 5.651, 9.551], [8.544, 0.18, 9.064], [5.803, 9.532, 7.271], [6.145, 2.661, 7.81], [0.892, 7.412, 6.491], [7.179, 6.339, 8.498], [7.383, 4.181, 12.97], [1.441, 3.635, 9.225], [9.202, 8.001, 13.799], [2.012, 0.276, 8.728], [4.918, 3.121, 5.494], [1.708, 3.234, 11.947], [10.025, 1.533, 5.65], [2.252, 0.746, 10.311], [1.192, 6.776, 14.328], [5.04, 4.577, 9.324], [3.613, 2.255, 6.005], [4.158, 7.119, 10.007], [6.838, 9.837, 12.312], [1.848, 9.838, 22.726], [8.854, 8.167, 23.857], [0.115, 5.73, 22.248], [7.452, 3.867, 18.289], [8.871, 2.796, 21.621], [5.946, 8.722, 13.875], [8.863, 4.741, 22.754], [8.518, 8.43, 16.949], [5.362, 8.174, 20.192], [7.104, 6.922, 23.984], [5.357, 1.978, 19.766], [7.137, 1.258, 21.445], [5.352, 1.774, 23.431], [10.173, 6.692, 13.74], [3.572, 9.122, 20.472], [7.75, 6.486, 16.503], [7.636, 7.462, 13.797], [4.543, 5.014, 14.522], [3.595, 0.439, 23.264], [7.096, 0.438, 23.275], [5.351, 8.175, 23.85], [2.196, 6.982, 18.315], [3.561, 3.779, 21.279], [0.084, 9.186, 20.419], [1.808, 1.865, 19.516], [3.606, 9.361, 24.567], [9.495, 8.688, 15.278], [8.854, 1.771, 23.447], [0.109, 0.546, 19.4], [6.98, 5.763, 18.438], [3.51, 0.505, 19.5], [3.615, 5.733, 22.247], [3.584, 6.495, 20.318], [1.853, 1.775, 23.429], [7.104, 6.526, 20.364], [1.843, 7.268, 22.05], [5.365, 3.089, 18.034], [3.518, 1.232, 21.413], [8.839, 1.798, 19.583], [5.355, 9.981, 18.879], [1.827, 2.809, 21.62], [5.365, 4.747, 22.744], [5.276, 4.646, 19.398], [0.094, 0.437, 23.274], [5.345, 7.267, 22.044], [3.604, 6.92, 23.987], [3.978, 1.428, 17.613], [0.1, 9.357, 24.575], [1.205, 6.466, 15.916], [7.123, 0.54, 19.502], [7.094, 9.36, 24.575], [1.773, 3.462, 15.083], [1.864, 4.745, 22.745], [0.105, 6.916, 23.994], [7.151, 3.799, 21.272], [7.119, 5.731, 22.246], [0.097, 3.817, 21.176], [4.187, 2.398, 14.758], [0.209, 6.542, 20.225], [5.353, 9.84, 22.715], [3.907, 5.794, 18.384], [0.075, 3.929, 17.382], [5.238, 10.373, 16.766], [8.888, 8.099, 20.194], [5.364, 2.902, 21.653], [1.85, 8.17, 23.855], [0.061, 8.329, 17.554], [8.628, 9.768, 18.665], [0.106, 1.265, 21.419], [8.857, 7.264, 22.049], [8.848, 9.834, 22.729], [1.824, 8.022, 20.064], [0.275, 6.057, 17.838], [1.779, 2.509, 16.879], [9.528, 9.13, 12.755], [5.457, 7.319, 15.245], [6.428, 5.619, 15.016], [7.113, 9.163, 20.549], [3.736, 9.094, 16.772], [1.881, 9.903, 18.766], [3.252, 3.974, 17.776], [2.18, 5.935, 13.348], [2.791, 5.209, 10.792], [8.768, 2.64, 17.256], [5.043, 10.472, 14.615], [3.15, 3.904, 13.423], [6.887, 9.386, 16.3], [2.919, 7.396, 11.698], [1.693, 9.032, 16.353], [8.742, 6.946, 18.546], [-0.041, 1.254, 17.503], [8.832, 0.36, 12.013], [4.618, 8.1, 12.762], [6.692, 1.425, 17.552], [5.531, 5.001, 16.978], [5.428, 7.206, 18.426]]}, "run_times": ["melt and quench of 2 cells with the learned potential PET-MAD, 64 runs (168 atoms): 2,762 to 5,632 s each on 4 vCPUs (AMD EPYC, Intel Xeon).", "r²SCAN relaxation, 128 runs (168 atoms): 359 to 2,607 s each on 16 vCPUs (AMD EPYC, Intel Xeon).", "HSE06 single point, 4 runs (168 atoms): 468 to 1,078 s each on 16 vCPUs (AMD EPYC, Intel Xeon)."]}